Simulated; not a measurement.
{"formula": "Nb3AtBr7", "space_group": "P3m1", "property": "electric field gradients and quadrupole couplings", "method": {"name": "r²SCAN+rVV10", "program": "dft", "known_error": "In our tests on 74 crystals, none a known magnet or with a U, 83 quadrupole couplings lay typically 10% from the measured ones, but small ones can be far off, and in four salts with nearly degenerate d orbitals Fe's Mössbauer splittings were mostly 1.6 to 3 times too large."}, "notes": ["The gradients are for atoms at rest. Vzz is the tensor's principal value of largest size. A coupling is the size of eQVzz/h, for the isotope's tabulated quadrupole moment Q (Stone, IAEA, INDC(NDS)-0833, 2021). A site's number counts its element's sites in the structure's order.", "Spin–orbit coupling is left out, which can move the gradients at and beside At. In our tests it moved some heavy elements' by next to nothing, and Bi's in Bi₂Se₃ by over half.", "We haven't compared a gradient at At with measurement, so the known error doesn't cover it.", "The gradients are those of the magnetic state, whose order, uneven filling of the orbitals or slight distortion can give a site a gradient or an asymmetry that the structure's symmetry forbids. Where it makes a site's atoms differ, the largest is given. An NQR line leaves out the hyperfine field of that order, which would split it.", "The remaining notes are on the crystal's structure and ground state.", "Nearly all the compounds of At from which the hull is built are copies of like elements' compounds, so a missing competing phase is likelier than usual.", "Spin–orbit coupling, left out unless a result names it, is strong in At. In our r²SCAN tests it raised four astatides' formation energies by 0.2 eV per At atom, lowered KAtF₄'s by as much, and narrowed the astatides' gaps by up to 0.9 eV.", "r²SCAN+rVV10 can choose the wrong magnetic order, or give one to a crystal that really has none."], "caution": "Some of these results are doubtful; see the notes after them.", "structure": {"cell": {"a": 7.153, "c": 7.057}, "sites": [["Nb", "3d", 0.1348, 0.8652, 0], ["At", "1a", 0, 0, 0.323], ["Br", "1b", "1/3", "2/3", 0.7963], ["Br", "3d", 0.502, 0.498, 0.1997], ["Br", "3d", 0.8325, 0.1675, 0.7532]], "relaxed_in": "r²SCAN+rVV10", "starting_structure": "a guess, made by putting other elements into another crystal's structure, with its cell estimated from like compounds, by learned potentials and a fit to DFT's volumes"}, "values": {"sites": {"Nb": {"Vzz_1e21_V_per_m2": -3.52, "asymmetry": 0.94, "isotope": "93Nb", "quadrupole_coupling_size_MHz": 27.2, "highest_NQR_line_MHz": 4.2}, "At": {"Vzz_1e21_V_per_m2": 44.7, "asymmetry": 0.0}, "Br1": {"Vzz_1e21_V_per_m2": -9.3, "asymmetry": 0.0, "Vzz_axis": "along c", "isotope": "79Br", "quadrupole_coupling_size_MHz": 69.4, "highest_NQR_line_MHz": 34.7}, "Br2": {"Vzz_1e21_V_per_m2": 18.8, "asymmetry": 1.0, "isotope": "79Br", "quadrupole_coupling_size_MHz": 140, "highest_NQR_line_MHz": 81.0}, "Br3": {"Vzz_1e21_V_per_m2": -18.9, "asymmetry": 0.41, "Vzz_axis": "at 89° to its shortest bond (to Nb)", "isotope": "79Br", "quadrupole_coupling_size_MHz": 141, "highest_NQR_line_MHz": 72.3}}}, "ground_state": {"method": "r²SCAN+rVV10", "program": "dft", "energy_above_hull_meV_per_atom": 14, "magnetic_order": "antiferromagnetic"}, "notes_on_the_results": {"notes": ["By Löwdin's projections, Br1's p orbital along the axis of Vzz holds 1.85 electrons, and the two across it 1.75 each on average; Br2's p orbital along the axis of Vzz holds 1.67 electrons, and the two across it 1.84 each on average; Br3's p orbital along the axis of Vzz holds 1.85 electrons, and the two across it 1.69 each on average. These counts move charge from anions to cations, so they compare only between sites with like neighbours, and to about 0.03 electron. In our tests an imbalance of under 0.2 electron followed the gradient poorly.", "Where the asymmetry is near 1, Vzz's sign and axis say little.", "The remaining notes are on the crystal's structure and ground state.", "Two compounds that might be among its lowest competing phases, Nb₆At₁₁ (structure by analogy, space group Pccn, with 68 atoms in its primitive cell) and Nb₁₂At₂₁Br (structure by analogy, space group Pcc2, with 68 atoms in its primitive cell), went uncalculated, so the energy above the hull may be too low.", "Where a spin is spread over several atoms, as here, the gap in r²SCAN+rVV10 was typically about half of HSE06's in our tests."]}, "run_times": {"this_property": ["r²SCAN+rVV10 single point with electric field gradients (22 atoms, 72 k-points, spin-polarised): 49 s on 16 vCPUs (Intel Xeon).", "r²SCAN+rVV10 single point (22 atoms, 72 k-points, spin-polarised): 79 s on 16 vCPUs (Intel Xeon).", "Together these used 34 vCPU-minutes."]}}